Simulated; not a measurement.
{"formula": "Ag3SeF8", "space_group": "C222", "property": "surface energy and work function", "of": {"face": "(1 1 1)", "terminations": ["F, with Ag at 0.79 Å beneath it as cut", "F, with F at 1.09 Å beneath it as cut"]}, "method": {"name": "r²SCAN on a slab", "program": "dft", "known_error": "In our r²SCAN tests on four faces of Fe and Ni, work functions were 0.25 to 1.0 eV too low, and Fe's mean surface energy matched measurement; other magnets' are untested."}, "notes": ["The slab was started in the crystal's magnetic order, and no other was tried at the face.", "The surface stress is rough: in our test on one face of a metal, it went from 0.8 to 1.9 N/m with the mesh and the thickness.", "The cut isn't flat, but goes round some atoms.", "The slab's two sides differ, so its energy and stress are their means, and any pair of numbers is in the order of the terminations.", "The slab is bare and stoichiometric. A learned potential (PET-OMat) chose its cut and starting positions, from which r²SCAN relaxed it, with its middle held. A reconstruction may have been missed, and no other thickness was tried.", "The remaining notes are on the crystal's structure and ground state.", "Without a U, r²SCAN can turn an insulating oxide or halide with moments into a metal.", "r²SCAN can give a metal moments that are too large, or that the real one lacks, and can choose the wrong order."], "caution": "Some of these results are doubtful; see the notes after them.", "values": {"mean_surface_energy_J_per_m2": null, "work_function_eV": [6.2, 7.24], "mean_tensile_surface_stress_averaged_over_directions_N_per_m": -0.1, "outer_atoms_move_out_from_slab_middle_A": [{"F": -0.34}, {"F": -0.18}]}, "structure": {"cell": {"a": 5.577, "b": 10.938, "c": 6.91}, "sites": [["Ag", "2a", 0, 0, 0], ["Ag", "4k", 0.25, 0.25, 0.7607], ["Se", "2d", 0, 0, 0.5], ["F", "4g", 0, 0.1954, 0], ["F", "4h", 0, 0.1817, 0.5], ["F", "8l", 0.2373, 0.0118, 0.7028]], "relaxed_in": "r²SCAN", "starting_structure": "a calculated one from the Alexandria database", "slab": {"atoms": 72, "thickness_A": 12.1, "surface_cell": {"a": 6.14, "b": 17.06, "gamma": 93.6}}}, "ground_state": {"method": "r²SCAN", "program": "dft", "energy_above_hull_meV_per_atom": 112, "magnetic_order": "antiferromagnetic", "kind_of_order_is_decided_in_this_method": false}, "notes_on_the_results": {"notes": ["Relaxed in a learned potential, the crystal would itself distort in this face's cell. That may have lowered the surface energy by up to 0.05 J/m², so it isn't given as a value. The slab's free planes may have distorted too, so its other values are less sure.", "Relaxing forms new Ag–F bonds of 2.21 Å in place of severed ones.", "It moves F atoms by up to 1.7 Å, so the values are of a face that has rearranged, and may no longer end as it was cut.", "The atoms of so soft a crystal can stay where the learned potential left them, with forces under the limit, so the outer atoms' moves are unsure.", "The cut breaks 7.7 Ag–F (2.24 to 2.45 Å) bonds per nm², besides 1.9 Ag–F (2.64 Å) contacts, for the two new faces together.", "Another cut of this face, which the learned potential puts about as low or lower, wasn't calculated to the end or failed a check.", "The remaining notes are on the crystal's structure and ground state.", "The magnetic order is undecided, since the lowest states are too close to rank with confidence.", "The ground state's Fermi level lies about 0.2 eV below a gap of about 2.8 eV, with 2 holes between them for every 24 atoms."]}, "run_times": {"this_property": ["The learned potential PET-OMat, first guess at the structure, which DFT may not use (24 atoms): 15 s on 4 vCPUs (AMD EPYC).", "The learned potential PET-OMat, screening and relaxations of candidate slabs, 4 runs: from 3.5 min (at most 96 atoms, 1 face) to 12 min (at most 96 atoms, 12 faces) on 16 vCPUs, summing to 26 min.", "r²SCAN relaxation in a fixed cell, 7 runs (spin-polarised, cell with vacuum): from 2.4 min (24 atoms, 42 k-points, 7 steps) to 49 min (72 atoms, 18 k-points, 19 steps) on 16 vCPUs (Intel Xeon), summing to 2.8 h.", "r²SCAN single point, 11 runs (spin-polarised): from 1.7 min (48 atoms, 250 k-points) to 15 min (72 atoms, 36 k-points, cell with vacuum) on 16 vCPUs, summing to 58 min.", "Together these used 67 vCPU-hours.", "These runs were for 6 cuts of its faces together."]}}